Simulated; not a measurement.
{"formula": "BaHI3O9", "space_group": "P2_1/c", "property": "point defect", "of": {"defect": "H vacancy"}, "method": {"name": "r²SCAN supercell at one k-point, searched from several starting structures in PBEsol, corrected for its size, and set against HSE06's band edges", "program": "VASP 6.6.1, with our DFT code for the band edges and the permittivity, and pydefect 0.10.1 for the correction", "known_error": "This sort of defect wasn't checked systematically, but donors' levels deeper than 0.1 eV were 0.4 eV from measured ones on average, and anion vacancies' 0.6 eV, and localised holes were up to 0.8 eV too deep; formation energies were 0.5 eV off for Schottky and Frenkel pairs, nearly all in halides, and a like calculation of neutral oxygen vacancies was 0.8 eV off."}, "notes": ["The remaining notes are on the crystal's structure and ground state.", "The gap in r²SCAN is typically 20 to 30% too narrow, by our tests.", "With spin–orbit coupling a gap in r²SCAN is usually too narrow, so it needn't be nearer the real one than the gap without."], "caution": "Some of these results are doubtful; see the notes after them.", "values": {"host_band_gap_eV": 4.74, "stable_charges": [1, 0, -1], "transition_levels": [{"charges": "+1/0", "above_valence_band_eV": null, "below_conduction_band_eV": null}, {"charges": "0/-1", "above_valence_band_eV": 1.44, "below_conduction_band_eV": 3.3, "kind": "hole localised at the defect"}], "formation_energy_with_fermi_level_at_valence_band_top_eV": {"+1": 0.06, "0": 0.77, "-1": 2.21}, "formation_energy_with_fermi_level_in_mid_gap_eV": -0.16, "growth_for_these_energies": {"chemical_potentials_from_elements_at_0_K_eV": {"H": -1.57}, "in_equilibrium_with": ["solid H₂O from the Materials Project", "solid Ba(IO₃)₂ from the Materials Project"]}, "unpaired_electrons": {"+1": 0, "0": 1, "-1": 0}, "capture_of_a_carrier": {"charge_before": 0, "captures": "electron", "zero_phonon_line_eV": 3.3, "relaxation_energy_eV": 1.39, "mean_phonon_energy_meV": 50, "huang_rhys_factor": 27.8, "classical_barrier_to_nonradiative_capture_eV": 0.65, "emission_peak_if_radiative_eV": 1.91, "emission_width_at_300_K_eV": 0.72}}, "structure": {"cell": {"a": 7.793, "b": 8.038, "c": 13.849, "beta": 92.76}, "sites": [["Ba", "4e", 0.1513, 0.2041, 0.001], ["H", "4e", 0.2817, 0.6635, 0.6759], ["I", "4e", 0.0299, 0.5095, 0.2318], ["I", "4e", 0.3219, 0.6696, 0.9667], ["I", "4e", 0.4335, 0.2054, 0.2715], ["O", "4e", 0.0071, 0.1889, 0.6701], ["O", "4e", 0.0527, 0.5469, 0.6526], ["O", "4e", 0.1623, 0.1031, 0.3287], ["O", "4e", 0.1804, 0.5526, 0.0415], ["O", "4e", 0.2329, 0.6277, 0.4874], ["O", "4e", 0.3375, 0.7019, 0.7367], ["O", "4e", 0.3378, 0.1005, 0.8045], ["O", "4e", 0.4031, 0.2152, 0.1421], ["O", "4e", 0.485, 0.1758, 0.4524]], "relaxed_in": "r²SCAN", "starting_structure": "a measured one from the Crystallography Open Database"}, "ground_state": {"method": "r²SCAN", "program": "our DFT code", "energy_above_hull_meV_per_atom": 0, "magnetic_order": "none"}, "notes_on_the_results": {"notes": ["Charges from +1 to −1 were calculated, in a supercell of 112 atoms whose images lie 11.2 Å apart. There, at one mean-value k-point, away from Γ, VASP relaxed about 16 defect structures with PBEsol, and then, with r²SCAN, the best at each charge that the defect held. A relaxation stops, often at its first step in the second functional, once it is predicted to gain under 4 meV more in the first or 8 meV in the second, and that gain is counted. One that runs out of steps may have up to 50 meV left. The size correction (after Kumagai and Oba) uses a static permittivity of 9.0 to 11.4 by axis.", "Aligned by the mean electrostatic potential, HSE06's valence-band top lies 0.58 eV below r²SCAN's, and its conduction-band bottom 0.32 eV above r²SCAN's, whose gap is 3.84 eV with the supercell's settings. These values leave out spin–orbit coupling, which narrows the ground state's gap by 0.11 eV. Unless it is said below, a deep level stays put while those edges move, so its depth changes by that edge's shift.", "The level (+1/0) isn't settled, since if the localised hole comes out too deep, it comes out too near the valence band. The crossing (+1/−1) doesn't depend on that, and lies 1.08 eV above the valence-band top. At the level (0/−1) the hole is localised on a pair of O that were 2.71 Å apart. Its energy is taken from the orbital that it empties, in the distorted cell with that orbital filled, since r²SCAN would spread it out, and moves with the valence-band top from r²SCAN to HSE06.", "At a charge of −1, its nearest O (at first 0.98 Å away) moves about 0.1 Å outwards. At a charge of +1, one O atom nearby moves 1.4 Å away from the site, and then has 1 I at 1.77 Å, while one other O atom moves 0.8 Å away from the site. At a charge of 0 the defect has the localised hole. It is shared by two O, which close from 2.71 to 2.39 Å and hold 65% and 29% of its orbital.", "By these energies the crystal can't form from H₂, I₂ and O₂ at 1000 K and 1 bar (−0.71 eV for H, −1.06 eV for I and −1.10 eV for O), so the growth that needs the least of those gases is taken, whether or not it is the best.", "At a charge of 0 the defect can capture an electron from the conduction-band bottom, which frees 3.30 eV. The atoms then move, and give 1.39 eV to phonons, so the emission peaks at 1.91 eV. Of that relaxation, 0.27 eV is the correction for the cell's size, mostly for the ions' polarisation beyond it. The motion and its forces are only those within the cell. By the forces that set off that motion, the phonons' mean energy is 50 meV, and so the Huang–Rhys factor is 28. That makes the band 0.62 eV wide at half its height in the cold, and 0.72 eV at 300 K. The two states' parabolas cross 0.65 eV up, which is the classical barrier to capture without light. Any error in HSE06's gap passes into these energies. Stiff modes rule the phonons' mean energy, so the Huang–Rhys factor is a lower bound. The electron is taken from its band's edge, though by this method it first traps itself in this crystal, by 1.25 eV, which would lower the zero-phonon line by as much. In our tests in GaN, this method's emission peaks were 0.15 to 0.9 eV too low.", "By this method a hole also traps itself in the perfect crystal, by 0.67 eV, so no more than the rest of its depth binds it to the defect.", "These numbers aren't settled, and are only for information. Counted from the valence-band top, the runs put the level (+1/0) at 0.72 eV.", "With the Fermi level less than 2.53 eV below the conduction-band bottom its energy is below zero, so it would form until it had pushed the Fermi level back.", "Only the nearest neighbours are listed, so longer bonds may be left out. HSE06 often makes so wide a gap too narrow, by a few tenths of an eV or, in the widest, by over 2 eV, so levels may lie further from one edge or both than is given, and one just inside the true gap may be missed. The edges' error also passes into the formation energies of charged states, and of those with a shallow or localised carrier.", "At positive charges the search also started with the atom that has lost its H bonded to a neighbouring one. Where that left a charge with several likely forms, r²SCAN relaxed each, and chose among them. A lower form that none of the starts leads to isn't ruled out.", "The remaining notes are on the crystal's structure and ground state.", "The ground state's band edges weren't searched for again with spin–orbit coupling, so its gap with that may be too wide."]}, "run_times": {"this_property": ["Our DFT code, r²SCAN single point (56 atoms, 12 k-points): 9 s on 16 vCPUs (AMD EPYC).", "Our DFT code, HSE06 single point with band energies (56 atoms, 8 k-points, bands at 2 k-points): 4.8 min on 32 vCPUs (AMD EPYC).", "Our DFT code, r²SCAN single point with band energies (56 atoms, 24 k-points, bands at 4 k-points): 20 s on 16 vCPUs (AMD EPYC).", "Our DFT code, r²SCAN DFPT Γ-point phonons, permittivity and Born charges with their ground state (56 atoms, 12 k-points, further k-points of its own for the field's response): 9.4 min on 16 vCPUs (Intel Xeon).", "pydefect, finite-size charge corrections, 20 runs: 2 to 5 s each on 4 vCPUs, summing to 67 s.", "Its runs, timed or not, include those on the perfect crystal, and any on an element, but not those behind its hull of competing phases."]}}